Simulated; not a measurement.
{"formula": "Ca2Pd3Bi", "space_group": "R-3m", "property": "Bader charges", "method": {"name": "r²SCAN, with Bader's analysis of the density", "program": "our DFT code", "known_error": "In our tests on over 100 crystals, our DFT code's and VASP's mean charges of an element differed by 0.01 e in the median, and by about 0.3 e at most, in perchlorates, where our DFT code's match a calculation with all the electrons."}, "notes": ["A Bader charge is not an oxidation state: in a salt it's usually smaller, and in an alloy it also counts how the atoms share the space.", "Our own script averages the atoms' charges, and gives any maximum of the density on a bond between two like atoms of a non-metal or metalloid to those atoms.", "Electrons between the atoms, as in an electride, count as an atom's unless the density has a maximum there.", "The values leave out spin–orbit coupling."], "structure": {"cell": {"a": 5.691, "c": 13.555}, "sites": [["Ca", "6c", 0, 0, 0.3774], ["Pd", "9d", 0.5, 0, 0.5], ["Bi", "3a", 0, 0, 0]], "relaxed_in": "r²SCAN", "starting_structure": "a calculated one from the Alexandria database"}, "values": {"mean_charges_e": {"Ca": 1.37, "Pd": -0.8, "Bi": -0.33}, "mean_basin_volumes_Å3": {"Ca": 14.4, "Pd": 23.5, "Bi": 27.2}}, "ground_state": {"method": "r²SCAN", "program": "our DFT code", "energy_above_hull_meV_per_atom": 85, "magnetic_order": "none"}, "run_times": {"this_property": ["Our DFT code, r²SCAN single point with Bader charges (6 atoms, 9×9×9 k-mesh): 23 s on 4 vCPUs (Intel Xeon)."]}}